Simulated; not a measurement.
{"formula": "Tl2ReI2Br4", "space_group": "C2/m", "property": "effective masses", "method": {"name": "r²SCAN+rVV10 without spin–orbit coupling or phonons, as the bare bands' conductivity masses, averaged over each edge's carriers at 300 K", "program": "The DFT code and BoltzTraP2 26.3.1", "known_error": "We have no test on magnets or on bands as narrow as its holes', whose masses depend strongly on the functional, and whose real carriers often hop as small polarons."}, "notes": ["A carrier's mass is the harmonic mean over directions.", "The distance to the next band is the least at one k-point, among the states within 0.1 eV of the edge.", "Spin–orbit coupling on its heavy atoms can change the masses markedly.", "The moments are held in their order, which a real crystal may have lost at 300 K. Another order, even of nearly the same energy, can halve or double a heavy mass.", "The remaining notes are on the crystal's structure and ground state.", "The crystal's structure is within 0.1 Å of space group I4/m.", "Without a U, the gap in r²SCAN+rVV10 of a compound with moments on an open d shell can be several times too narrow.", "With spin–orbit coupling a gap in r²SCAN+rVV10 is usually too narrow, so it needn't be nearer the real one than the gap without.", "The magnetic orders were compared without spin–orbit coupling, which is strong on Re, and can change which is lowest.", "r²SCAN+rVV10 can choose the wrong magnetic order, or give one to a crystal that really has none."], "values": {"electron_mass_mₑ": 1.5, "electron_masses_by_direction_mₑ": {"along b": 1.1, "at 16° from a": 1.2, "at 16° from the normal to the ab plane": 3.8}, "electron_density_of_states_mass_mₑ": 1.5, "effective_density_of_conduction_states_at_300_K_per_cm3": 4.4e+19, "distance_to_the_next_conduction_band_of_its_spin_eV": 0.09, "hole_mass_mₑ": 3.0, "hole_masses_by_direction_mₑ": {"along a": 1.8, "along b": 2.8, "normal to the ab plane": 13}, "hole_density_of_states_mass_mₑ": 4.1, "effective_density_of_valence_states_at_300_K_per_cm3": 2.1e+20, "distance_to_the_next_valence_band_of_its_spin_eV": 0.0}, "structure": {"cell": {"a": 10.194, "b": 11.176, "c": 7.198, "beta": 135.12}, "sites": [["Tl", "4h", 0, 0.2496, 0.5], ["Re", "2a", 0, 0, 0], ["I", "4g", 0, 0.2443, 0], ["Br", "4i", 0.1901, 0, 0.4834], ["Br", "4i", 0.2927, 0, 0.1037]], "relaxed_in": "r²SCAN+rVV10", "starting_structure": "a calculated one from the Alexandria database"}, "ground_state": {"method": "r²SCAN+rVV10", "program": "dft", "energy_above_hull_meV_per_atom": 1, "magnetic_order": "antiferromagnetic"}, "notes_on_the_results": {"notes": ["The magnetic cell is twice as large as the crystal's primitive cell. That folds the bands, so the next band can be the same one, brought from another wavevector."]}, "run_times": {"this_property": ["r²SCAN+rVV10 single point with band energies, 5 runs (18 atoms, 64 k-points, spin-polarised): from 49 s (bands at 50 k-points) to 2.8 min (bands at 320 k-points) on 16 vCPUs (Intel Xeon), summing to 10 min.", "BoltzTraP2, band interpolation and Boltzmann transport (18 atoms, 16 bands, 571 irreducible k-points): 6 s on 4 vCPUs (AMD EPYC).", "Together these used 2.7 vCPU-hours."]}}